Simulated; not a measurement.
{"formula": "MnPd5Ga", "space_group": "P4/mmm", "property": "Bader charges", "method": {"name": "r²SCAN, with Bader's analysis of the density", "program": "our DFT code", "known_error": "In our tests on over 100 crystals, our DFT code's and VASP's mean charges of an element differed by 0.01 e in the median, and by about 0.3 e at most, in perchlorates, where our DFT code's match a calculation with all the electrons."}, "notes": ["A Bader charge is not an oxidation state: in a salt it's usually smaller, and in an alloy it also counts how the atoms share the space.", "Our own script averages the atoms' charges, and gives any maximum of the density on a bond between two like atoms of a non-metal or metalloid to those atoms.", "Electrons between the atoms, as in an electride, count as an atom's unless the density has a maximum there.", "The remaining notes are on the crystal's structure and ground state.", "r²SCAN can give a metal moments that are too large, or that the real one lacks, and can choose the wrong order."], "structure": {"cell": {"a": 3.984, "c": 6.858}, "sites": [["Mn", "1a", 0, 0, 0], ["Pd", "1c", 0.5, 0.5, 0], ["Pd", "4i", 0, 0.5, 0.2794], ["Ga", "1d", 0.5, 0.5, 0.5]], "relaxed_in": "r²SCAN", "starting_structure": "a calculated one from the Alexandria database"}, "values": {"mean_charges_e": {"Mn": 0.98, "Pd": -0.33, "Ga": 0.67}, "mean_basin_volumes_Å3": {"Mn": 11.1, "Pd": 17.3, "Ga": 11.3}}, "ground_state": {"method": "r²SCAN", "program": "our DFT code", "energy_above_hull_meV_per_atom": 67, "magnetic_order": "antiferromagnetic"}, "run_times": {"this_property": ["Our DFT code, r²SCAN single point with Bader charges (14 atoms, 392 k-points, spin-polarised): 36 s on 16 vCPUs (Intel Xeon)."]}}